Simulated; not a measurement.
{"formula": "CaMo2O4", "space_group": "Pmmn", "property": "phonon spectrum", "method": {"name": "harmonic phonons by finite displacements in r²SCAN+U", "program": "The DFT code for the forces and phonopy 4.13 for the interpolation, with our own scripts for the force constants and sums", "known_error": "In our tests of r²SCAN on magnetic insulators, mostly with a U, the highest optical frequency at Γ, without any longitudinal shift, was typically 1% from the measured one and at worst 35% (17 crystals), and the entropy, which lacks the spins' part, up to 22% too low (4)."}, "notes": ["The force constants are from frozen waves at 8 distinct wavevectors, on a superlattice that is at least 10 Å across.", "Its magnetic state has less symmetry than its space group, as has any distortion that comes with it, which can split modes, and where it makes two kinds of one named point, the softer is listed.", "The LO–TO splitting is from Born charges and ε∞ found by perturbation theory with PBEsol+U, on the crystal as relaxed in PBEsol+U, with a U of 4.38 eV on Mo, so the longitudinal modes and the highest frequency are less sure than the rest.", "The optical frequencies at Γ are without the shift of the longitudinal modes.", "The sums over the modes are given whether or not the crystal survives to each temperature, and leave out anharmonicity, thermal expansion and the spins' part.", "An instability between the calculated wavevectors could be missed, as could a weak one to a uniform strain.", "The Debye temperature is that of a Debye spectrum with the same mean frequency, and can lie far from the usual one, which rests on the sound waves.", "The dispersion's lines are in the reciprocal axes of the conventional cell, and run from Γ up to the wave that doubles the primitive cell. A point with * is interpolated, which is least sure for the lowest branches, and can make a real mode imaginary. At ζ = 0 the longitudinal modes have their shift for that direction. The moments make some equivalent directions unlike. Each line is only one of those, and its indices don't say which.", "Wavevectors q are in the reciprocal axes of the conventional cell.", "The remaining notes are on the crystal's structure and ground state.", "The gap in r²SCAN+U may be too narrow, but a U on Mo or W can also open a gap in a crystal that is really a metal.", "r²SCAN+U can choose the wrong magnetic order, or give one to a crystal that really has none."], "caution": "The crystal's structure or ground state is in some doubt; see the notes after the results.", "values": {"has_imaginary_modes": false, "highest_frequency_cm-1": 621, "optical_frequencies_at_gamma_cm-1": [43, 59, 126, 128, 132, 137, 141, 149, 150, 152, 157, 171, 174, 180, 180, 182, 183, 188, 190, 194, 199, 208, 213, 218, 224, 231, 243, 244, 268, 273, 274, 302, 312, 360, 371, 385, 387, 392, 400, 406, 409, 412, 412, 417, 422, 424, 424, 426, 426, 430, 432, 433, 434, 435, 437, 441, 447, 447, 449, 454, 459, 459, 460, 465, 465, 472, 477, 492, 495, 498, 517, 518, 520, 537, 551, 551, 553, 562, 564, 576, 615], "highest_longitudinal_frequency_at_gamma_cm-1": 620, "frequencies_at_zone_boundary_cm-1": {"q = (0, 1/2, 0)": [29, 29, 40, 40, 89, 89, 128, 128, 139, 139, 146, 146, 157, 157, 171, 171, 180, 180, 183, 183, 189, 189, 195, 195, 210, 210, 220, 220, 237, 237, 256, 256, 279, 279, 337, 337, 365, 365, 390, 390, 397, 397, 408, 408, 411, 411, 418, 418, 425, 425, 428, 428, 429, 429, 435, 435, 436, 436, 444, 444, 449, 449, 455, 455, 460, 460, 467, 467, 476, 476, 490, 490, 512, 512, 527, 527, 549, 549, 560, 560, 563, 563, 621, 621], "q = (1/2, 0, 0)": [74, 74, 88, 88, 106, 106, 113, 113, 124, 124, 132, 132, 158, 158, 175, 175, 180, 180, 184, 184, 194, 194, 198, 198, 201, 201, 223, 223, 246, 246, 261, 261, 263, 263, 295, 295, 369, 369, 377, 377, 385, 385, 401, 401, 402, 402, 416, 416, 417, 417, 424, 424, 434, 434, 442, 442, 445, 445, 450, 450, 453, 453, 466, 466, 474, 474, 482, 482, 490, 490, 499, 499, 521, 521, 537, 537, 540, 540, 566, 566, 568, 568, 591, 591], "q = (1/2, 1/2, 0)": [79, 79, 95, 95, 96, 96, 106, 106, 131, 131, 136, 136, 158, 158, 170, 170, 176, 176, 188, 188, 192, 192, 195, 195, 205, 205, 219, 219, 253, 253, 256, 256, 265, 265, 297, 297, 371, 371, 375, 375, 386, 386, 399, 399, 404, 404, 415, 415, 420, 420, 428, 428, 432, 432, 434, 434, 448, 448, 452, 452, 454, 454, 459, 459, 480, 480, 482, 482, 486, 486, 501, 501, 520, 520, 533, 533, 544, 544, 565, 565, 569, 569, 591, 591], "q = (0, 1/2, 1/2)": [93, 93, 101, 101, 106, 106, 114, 114, 135, 135, 137, 137, 144, 144, 175, 175, 179, 179, 183, 183, 187, 187, 193, 193, 207, 207, 218, 218, 233, 233, 243, 243, 271, 271, 302, 302, 374, 374, 398, 398, 403, 403, 409, 409, 413, 413, 416, 416, 417, 417, 418, 418, 426, 426, 431, 431, 444, 444, 448, 448, 452, 452, 459, 459, 467, 467, 471, 471, 482, 482, 497, 497, 510, 510, 524, 524, 530, 530, 562, 562, 582, 582, 599, 599], "q = (0, 0, 1/2)": [94, 96, 99, 100, 105, 106, 107, 124, 136, 140, 140, 140, 143, 150, 165, 168, 170, 170, 179, 183, 187, 190, 192, 198, 205, 212, 220, 225, 227, 238, 248, 250, 263, 271, 292, 307, 365, 390, 393, 399, 401, 402, 407, 409, 412, 412, 413, 415, 420, 420, 421, 422, 423, 424, 430, 441, 442, 445, 449, 451, 454, 454, 455, 456, 461, 466, 466, 476, 479, 485, 493, 506, 508, 509, 520, 527, 528, 530, 564, 564, 576, 577, 600, 609], "q = (1/2, 1/2, 1/2)": [104, 104, 113, 113, 115, 115, 122, 122, 135, 135, 144, 144, 145, 145, 152, 152, 163, 163, 173, 173, 197, 197, 206, 206, 214, 214, 224, 224, 226, 226, 232, 232, 273, 273, 297, 297, 375, 375, 386, 386, 392, 392, 395, 395, 411, 411, 416, 416, 419, 419, 423, 423, 426, 426, 432, 432, 441, 441, 447, 447, 466, 466, 467, 467, 477, 477, 482, 482, 492, 492, 497, 497, 508, 508, 520, 520, 545, 545, 561, 561, 576, 576, 582, 582], "q = (1/2, 0, 1/2)": [110, 110, 113, 113, 115, 115, 120, 120, 132, 132, 149, 149, 149, 149, 152, 152, 158, 158, 165, 165, 198, 198, 210, 210, 213, 213, 218, 218, 231, 231, 238, 238, 271, 271, 296, 296, 374, 374, 388, 388, 391, 391, 398, 398, 410, 410, 415, 415, 417, 417, 419, 419, 430, 430, 438, 438, 439, 439, 453, 453, 456, 456, 467, 467, 483, 483, 484, 484, 490, 490, 493, 493, 509, 509, 525, 525, 538, 538, 566, 566, 566, 566, 589, 589]}, "dispersion_cm-1": {"(ζ, 0, 0)": {"ζ = 0": [0, 0, 0, 43, 59, 126, 130, 132, 137, 145, 149, 150, 153, 157, 171, 174, 180, 180, 181, 183, 188, 190, 194, 199, 208, 213, 218, 224, 231, 243, 244, 268, 273, 274, 302, 312, 360, 371, 385, 387, 398, 400, 406, 409, 412, 415, 417, 422, 424, 426, 426, 426, 430, 432, 433, 434, 437, 441, 442, 447, 447, 454, 459, 459, 460, 463, 465, 472, 477, 491, 495, 498, 517, 518, 520, 537, 551, 551, 553, 562, 562, 576, 595, 615], "ζ = 1/4*": [32, 43, 72, 74, 81, 114, 117, 118, 137, 141, 142, 147, 154, 156, 172, 172, 178, 179, 182, 186, 188, 196, 196, 197, 207, 207, 219, 225, 239, 243, 251, 266, 268, 271, 299, 300, 362, 371, 380, 381, 394, 397, 397, 399, 413, 413, 414, 416, 421, 422, 424, 430, 432, 433, 433, 434, 442, 444, 449, 449, 456, 459, 460, 462, 465, 471, 473, 478, 480, 492, 498, 506, 512, 519, 528, 539, 546, 547, 562, 562, 565, 568, 594, 602], "ζ = 1/2": [74, 74, 88, 88, 106, 106, 113, 113, 124, 124, 132, 132, 158, 158, 175, 175, 180, 180, 184, 184, 194, 194, 198, 198, 201, 201, 223, 223, 246, 246, 261, 261, 263, 263, 295, 295, 369, 369, 377, 377, 385, 385, 401, 401, 402, 402, 416, 416, 417, 417, 424, 424, 434, 434, 442, 442, 445, 445, 450, 450, 453, 453, 466, 466, 474, 474, 482, 482, 490, 490, 499, 499, 521, 521, 537, 537, 540, 540, 566, 566, 568, 568, 591, 591]}, "(0, ζ, 0)": {"ζ = 0": [0, 0, 0, 43, 59, 126, 128, 132, 137, 141, 149, 150, 152, 157, 171, 174, 180, 180, 181, 183, 188, 190, 194, 199, 208, 213, 218, 224, 231, 243, 246, 268, 274, 278, 312, 357, 360, 371, 387, 390, 392, 400, 406, 409, 412, 412, 417, 424, 424, 426, 426, 427, 431, 432, 433, 434, 435, 437, 441, 447, 449, 450, 454, 459, 459, 460, 465, 465, 472, 479, 492, 498, 498, 518, 520, 537, 548, 551, 551, 553, 564, 576, 615, 619], "ζ = 1/4*": [16, 21, 39, 47, 54, 120, 127, 128, 138, 141, 146, 149, 155, 157, 171, 171, 180, 180, 182, 183, 188, 192, 192, 198, 208, 212, 218, 223, 233, 241, 249, 264, 277, 279, 320, 352, 362, 369, 388, 391, 393, 400, 408, 408, 411, 413, 416, 422, 425, 426, 426, 427, 430, 431, 434, 435, 435, 437, 442, 447, 447, 451, 454, 457, 459, 461, 465, 467, 472, 482, 486, 496, 505, 516, 522, 534, 548, 550, 555, 556, 563, 572, 618, 620], "ζ = 1/2": [29, 29, 40, 40, 89, 89, 128, 128, 139, 139, 146, 146, 157, 157, 171, 171, 180, 180, 183, 183, 189, 189, 195, 195, 210, 210, 220, 220, 237, 237, 256, 256, 279, 279, 337, 337, 365, 365, 390, 390, 397, 397, 408, 408, 411, 411, 418, 418, 425, 425, 428, 428, 429, 429, 435, 435, 436, 436, 444, 444, 449, 449, 455, 455, 460, 460, 467, 467, 476, 476, 490, 490, 512, 512, 527, 527, 549, 549, 560, 560, 563, 563, 621, 621]}, "(0, 0, ζ)": {"ζ = 0": [0, 0, 0, 43, 59, 126, 128, 132, 137, 141, 150, 152, 152, 157, 171, 174, 180, 180, 182, 183, 188, 190, 194, 199, 208, 213, 218, 224, 231, 243, 244, 268, 273, 274, 302, 312, 360, 371, 385, 387, 392, 400, 406, 412, 412, 412, 422, 422, 424, 424, 426, 426, 430, 433, 433, 434, 435, 439, 441, 447, 449, 454, 458, 459, 460, 465, 465, 470, 477, 492, 495, 497, 513, 517, 520, 530, 551, 551, 553, 562, 564, 576, 614, 620], "ζ = 1/4*": [45, 47, 63, 86, 94, 115, 126, 135, 135, 142, 144, 145, 158, 159, 159, 160, 169, 174, 179, 180, 182, 188, 200, 212, 212, 220, 225, 227, 230, 232, 241, 257, 266, 270, 297, 306, 361, 380, 385, 393, 397, 397, 406, 407, 412, 414, 414, 418, 420, 420, 426, 427, 429, 431, 436, 437, 443, 446, 448, 450, 451, 453, 456, 459, 461, 465, 472, 472, 476, 489, 493, 502, 511, 512, 516, 526, 536, 542, 561, 569, 573, 574, 601, 616], "ζ = 1/2": [94, 96, 99, 100, 105, 106, 107, 124, 136, 140, 140, 140, 143, 150, 165, 168, 170, 170, 179, 183, 187, 190, 192, 198, 205, 212, 220, 225, 227, 238, 248, 250, 263, 271, 292, 307, 365, 390, 393, 399, 401, 402, 407, 409, 412, 412, 413, 415, 420, 420, 421, 422, 423, 424, 430, 441, 442, 445, 449, 451, 454, 454, 455, 456, 461, 466, 466, 476, 479, 485, 493, 506, 508, 509, 520, 527, 528, 530, 564, 564, 576, 577, 600, 609]}}, "density_of_states": {"bin_width_cm-1": 40, "percent_of_modes": [0, 2, 5, 10, 10, 9, 5, 2, 0, 8, 16, 13, 8, 5, 6, 1]}, "mean_frequency_cm-1": 342, "mean_frequency_by_element_cm-1": {"Ca": 213, "Mo": 218, "O": 436}, "debye_temperature_of_the_mean_frequency_K": 655, "widest_gap_cm-1": 13, "branch_groups": [{"branches": 34, "range_cm-1": [0, 279], "kinetic_energy_percent": {"Mo": 57, "Ca": 30, "O": 13}}, {"branches": 50, "range_cm-1": [292, 621], "kinetic_energy_percent": {"O": 87}}], "zero_point_energy_meV_per_atom": 63.5, "vibrational_free_energy_meV_per_atom": {"50 K": 63, "100 K": 62, "200 K": 54, "298 K": 38, "600 K": -47, "1000 K": -216}, "vibrational_entropy_J_per_K_mol_atoms": {"50 K": 1.0, "100 K": 4.2, "200 K": 12.0, "298 K": 19.0, "600 K": 34.2, "1000 K": 46.4}, "isochoric_heat_capacity_J_per_K_mol_atoms": {"50 K": 2.4, "100 K": 7.3, "200 K": 15.4, "298 K": 19.5, "600 K": 23.4, "1000 K": 24.4}, "isochoric_specific_heat_at_298_K_J_per_g_K": 0.462, "mean_on_site_force_constant_N_per_m": {"Ca": 122, "Mo": 354, "O": 190}, "rms_displacement_along_one_axis_at_298_K_Å": {"Ca": 0.083, "Mo": 0.066, "O": 0.079}, "rms_displacement_along_one_axis_at_0_K_Å": {"Ca": 0.048, "Mo": 0.033, "O": 0.053}, "rms_displacement_by_axis_at_298_K_Å": {"Ca": {"a": 0.093, "b": 0.069, "c": 0.086}, "Mo": {"a": 0.069, "b": 0.066, "c": 0.063}, "O": {"a": 0.081, "b": 0.078, "c": 0.077}}}, "structure": {"origin_choice": 2, "cell": {"a": 6.117, "b": 11.341, "c": 5.422}, "sites": [["Ca", "2a", 0.25, 0.25, 0.1504], ["Ca", "2b", 0.25, 0.75, 0.4701], ["Mo", "4c", 0, 0, 0], ["Mo", "4e", 0.25, 0.0117, 0.5161], ["O", "4e", 0.25, 0.1083, 0.8502], ["O", "4e", 0.25, 0.593, 0.1949], ["O", "8g", 0.0035, 0.6078, 0.6686]], "relaxed_in": "r²SCAN+U (U = 2.7 eV on Mo)", "starting_structure": "a calculated one from the Materials Project"}, "ground_state": {"method": "r²SCAN+U", "program": "dft", "energy_above_hull_meV_per_atom": 60, "magnetic_order": "antiferromagnetic"}, "notes_on_the_results": {"notes": ["The zone's boundary is listed only where a wave doubles the cell. The softest mode there has 70% of its kinetic energy on Mo and 22% on O, and moves the atoms mostly along a.", "The forces are those of its calculated antiferromagnetic order at 0 K.", "The remaining notes are on the crystal's structure and ground state.", "The crystal lies 60 meV per atom above another structure of this formula, one from the Materials Project in space group Pnma.", "In its magnetic order, a distortion shifts atoms by up to 0.09 Å, which is averaged out in the structure that is given.", "A U works against bonds between atoms of Mo or W, and favours moments in their place: in our tests with r²SCAN, it removed the pairs of MoO₂'s measured structure, and took the real La₂Mo₂O₇ from 9 to 67 meV per atom above the hull. Here such atoms have moments and lie near enough to bond, so those moments, the structure and any gap may be false, and the crystal may seem more stable than it is."]}, "run_times": {"this_property": ["r²SCAN+U single point, 379 runs (spin-polarised): from 42 s (28 atoms, 64 k-points) to 4.6 min (56 atoms, 32 k-points) on 16 vCPUs, summing to 11 h.", "PBEsol+U single point (28 atoms, 24 k-points, spin-polarised): 43 s on 4 vCPUs (AMD EPYC).", "PBEsol+U single point (28 atoms, 96 k-points, spin-polarised): 48 s on 16 vCPUs (AMD EPYC).", "PBEsol+U relaxation (28 atoms, 24 k-points, spin-polarised, 7 steps): 31 s on 16 vCPUs (AMD EPYC).", "PBEsol+U single point with band energies, 3 runs (28 atoms, 96 k-points, spin-polarised): from 74 s (bands at 43 k-points) to 2.3 min (bands at 39 k-points) on 16 vCPUs, summing to 4.8 min.", "PBEsol+U DFPT permittivity and Born charges with their ground state (28 atoms, 24 k-points, 288-point k-mesh for the field's response in a reduced basis, spin-polarised): 9.6 min on 32 vCPUs (AMD EPYC).", "phonopy, phonon spectrum and thermal properties from given force constants (28 atoms): 8 s on 4 vCPUs (AMD EPYC).", "phonopy, phonon density of states from given force constants (28 atoms): 4 s on 4 vCPUs (AMD EPYC).", "phonopy, phonon dispersion from given force constants (28 atoms): 2 s on 4 vCPUs (AMD EPYC).", "Together these used 187 vCPU-hours."]}}